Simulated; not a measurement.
{"formula": "Hf3Ir5B2", "space_group": "P4/mbm", "property": "relaxed structure and formation energy", "method": {"name": "r²SCAN", "program": "dft", "known_error": "On alloys and other crystals with few anions or none in our tests, it missed measured formation enthalpies by 0.05 eV per atom and volumes by 1.5% on average. Its competing phases and elements may have used one too. Put on one zero, their energies agreed within 0.13 meV per atom in nine of ten, but about one magnetic run in fifty ended in another state."}, "notes": ["A learned potential took the relaxation's first steps, and DFT finished it. No distortion of lower symmetry was looked for, except any that an order of spins or orbitals brings, so the crystal may be unstable against one.", "The values with spin–orbit coupling rest on a further run, with no atom moved. All the others leave it out.", "The hull is built from a list of measured and predicted phases of these elements, in the same method. Most of those were relaxed by a learned potential and then loosely by DFT, which in a few left the potential's cell as it was.", "In our tests the cohesive energies of 22 transition metals missed by 0.4 eV per atom on average, and a compound carries its elements' errors in proportion.", "The states at the Fermi level are averaged over about 0.1 eV.", "A label such as Hf1 counts that element's sites, in the structure's order.", "The formation energy is relative to hcp Hf, fcc Ir and α-rhombohedral B.", "Our list of phases has no other structure of this formula, so none was compared."], "structure": {"cell": {"a": 9.236, "c": 3.376}, "sites": [["Hf", "2a", 0, 0, 0], ["Hf", "4g", 0.1761, 0.6761, 0], ["Ir", "2c", 0, 0.5, 0.5], ["Ir", "8j", 0.0727, 0.2202, 0.5], ["B", "4g", 0.3812, 0.8812, 0]], "relaxed_in": "r²SCAN", "before_relaxation": {"source": "a measured one from the Crystallography Open Database", "space_group": "P4/mbm", "cell": {"a": 9.261, "c": 3.323}, "sites": [["Hf", "2a", 0, 0, 0], ["Hf", "4g", 0.1764, 0.6764, 0], ["Ir", "2c", 0, 0.5, 0.5], ["Ir", "8j", 0.0748, 0.2171, 0.5], ["B", "4g", 0.3806, 0.8806, 0]]}}, "values": {"formation_energy_eV_per_atom": -0.893, "energy_above_hull_meV_per_atom": 83, "cohesive_energy_eV_per_atom": 7.6, "band_gap_eV": 0.0, "states_at_fermi_level_per_eV_per_atom": 0.23, "unenhanced_sommerfeld_coefficient_mJ_per_K2_per_mol_of_atoms": 0.55, "density_g_per_cm3": 17.51, "volume_Å3_per_atom": 14.4, "magnetic_order": "none", "formation_energy_with_spin_orbit_eV_per_atom": -0.885, "band_gap_with_spin_orbit_eV": 0.0, "states_at_fermi_level_with_spin_orbit_per_eV_per_atom": 0.25, "dimensions_of_bonding": 3, "is_polar": false, "nearest_neighbours_Å": {"Ir–B": 2.29, "Hf–B": 2.68, "Hf–Ir": 2.73}, "neighbours": {"Hf1": "8 Ir at 2.73 Å and 6 Hf (2 at 3.38 and 4 at 3.41 Å)", "Hf2": "3 B (1 at 2.68 and 2 at 2.78 Å), 10 Ir (2 at 2.85, 4 at 2.90 and 4 at 3.01 Å) and 4 Hf (2 at 3.38 and 2 at 3.41 Å)", "Ir1": "4 B at 2.29 Å, 4 Ir at 2.67 Å and 4 Hf at 2.85 Å", "Ir2": "2 B at 2.29 Å (95° apart), 4 Ir (1 at 2.67, 1 at 2.70 and 2 at 3.03 Å) and 6 Hf (2 at 2.73, 2 at 2.90 and 2 at 3.01 Å)", "B": "6 Ir at 2.29 Å and 3 Hf (1 at 2.68 and 2 at 2.78 Å)"}, "lowest_mixture_of_other_formulas": [{"formula": "Hf2Ir6B", "space_group": "Fm-3m", "share_of_atoms": 0.6, "formation_energy_eV_per_atom": -0.918, "structure_is_by_analogy": true}, {"formula": "HfB2", "space_group": "P6/mmm", "share_of_atoms": 0.2, "formation_energy_eV_per_atom": -1.07, "structure_is_from": "the Materials Project"}, {"formula": "HfIr", "space_group": "Cmcm", "share_of_atoms": 0.2, "formation_energy_eV_per_atom": -1.053, "structure_is_by_analogy": true}], "energy_above_that_mixture_meV_per_atom": 83}, "measured": ["Measured at an unlisted temperature: a = 9.261 Å and c = 3.323 Å (Rogl and Nowotny, Journal of the Less Common Metals, 1979; COD 1510712). The relaxed volume is 1.1% larger. In the measured cell, the relaxed fractional coordinates put every atom within 0.04 Å of its measured place.", "Measured: volume 14.25 Å³/atom (diffraction)."], "notes_on_the_results": {"notes": ["The relaxed crystal is itself among the listed phases, one from the Materials Project, and the Materials Project or the COD lists a sample in its space group.", "No lower state came from starting with parallel spins."]}, "run_times": {"relaxation_and_ground_state": ["r²SCAN single point, 4 runs (20 atoms): from 19 s (108 k-points, light settings) to 38 s (108 k-points, spin-polarised, light settings) on 4 vCPUs (AMD EPYC), summing to 2.0 min.", "r²SCAN single point (20 atoms, 324 k-points): 15 s on 16 vCPUs (AMD EPYC).", "r²SCAN relaxation, 2 runs (20 atoms): 14 s (126 k-points, 5 steps) and 27 s (324 k-points, 4 steps) on 16 vCPUs (AMD EPYC).", "r²SCAN single point with band energies (20 atoms, 144 k-points, bands at 108 k-points): 24 s on 16 vCPUs (AMD EPYC).", "r²SCAN single point with density of states (20 atoms, 108 k-points, 864-point k-mesh for the density of states): 22 s on 16 vCPUs (AMD EPYC).", "r²SCAN+SOC single point with density of states (20 atoms, 108 k-points, 864-point k-mesh for the density of states): 2.3 min on 16 vCPUs (AMD EPYC).", "Together these used 72 vCPU-minutes."]}}